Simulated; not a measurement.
{"formula": "Fe13Co3", "space_group": "P4/mmm", "property": "relaxed structure and formation energy", "method": {"name": "r²SCAN", "program": "dft", "known_error": "On magnetic metals in our tests, it missed measured formation enthalpies by 0.08 eV per atom and volumes by 2% on average. Its competing phases and elements may have used one too. Put on one zero, their energies agreed within 0.13 meV per atom in nine of ten, but about one magnetic run in fifty ended in another state."}, "notes": ["A learned potential took the relaxation's first steps, and DFT finished it. No distortion of lower symmetry was looked for, except any that an order of spins or orbitals brings, so the crystal may be unstable against one.", "The hull is built from a list of measured and predicted phases of these elements, in the same method. Most of those were relaxed by a learned potential and then loosely by DFT, which in a few left the potential's cell as it was.", "In our tests the cohesive energies of 22 transition metals missed by 0.4 eV per atom on average, and a compound carries its elements' errors in proportion.", "The states at the Fermi level are averaged over about 0.1 eV.", "A label such as Fe1 counts that element's sites, in the structure's order.", "The formation energy is relative to ferromagnetic bcc Fe and ferromagnetic fcc Co (lower in r²SCAN than its usual form).", "Our list of phases has no other structure of this formula, so none was compared.", "The relaxed crystal is itself among the listed phases, one from the Materials Project.", "r²SCAN puts the magnetic metals Cr, Fe and Co too low in energy beside many of their compounds, so one that has been made can seem unstable, most of all where that element is among its competing phases. In our tests, the formation energies of CoSb, Co₂P, Zr₂Co, HfCo₂, FeGe, FeSi and Cr₃Si lay about 0.1 to 0.2 eV per atom above measured ones, but those of Pt's alloys with Cr or Fe (CrPt₃, FePt, FePt₃ and Fe₃Pt) lay about as far below.", "r²SCAN can give a metal moments that are too large, or that the real one lacks, and can choose the wrong order."], "structure": {"cell": {"a": 5.689, "c": 5.687}, "sites": [["Fe", "1a", 0, 0, 0], ["Fe", "2e", 0, 0.5, 0.5], ["Fe", "2f", 0, 0.5, 0], ["Fe", "8r", 0.2514, 0.2514, 0.2519], ["Co", "1b", 0, 0, 0.5], ["Co", "1c", 0.5, 0.5, 0], ["Co", "1d", 0.5, 0.5, 0.5]], "relaxed_in": "r²SCAN", "before_relaxation": {"source": "a calculated one from the Materials Project", "space_group": "P4/mmm", "cell": {"a": 5.693, "c": 5.691}, "sites": [["Fe", "1a", 0, 0, 0], ["Fe", "2e", 0, 0.5, 0.5], ["Fe", "2f", 0, 0.5, 0], ["Fe", "8r", 0.2517, 0.2517, 0.2523], ["Co", "1b", 0, 0, 0.5], ["Co", "1c", 0.5, 0.5, 0], ["Co", "1d", 0.5, 0.5, 0.5]]}}, "values": {"formation_energy_eV_per_atom": -0.095, "energy_above_hull_meV_per_atom": 7, "cohesive_energy_eV_per_atom": 4.77, "band_gap_eV": 0.0, "states_at_fermi_level_per_eV_per_atom": 0.45, "unenhanced_sommerfeld_coefficient_mJ_per_K2_per_mol_of_atoms": 1.06, "density_g_per_cm3": 8.15, "volume_Å3_per_atom": 11.5, "magnetic_order": "ferromagnetic", "kind_of_order_is_decided_in_this_method": true, "net_moment_μB_per_formula_unit": 39.69, "dimensions_of_bonding": 3, "is_polar": false, "nearest_neighbours_Å": {"Fe–Co": 2.45, "Fe–Fe": 2.46}, "neighbours": {"Fe1 and Fe3": "12 Fe (8 at 2.47 to 2.48 and 4 at 2.84 Å) and 2 Co at 2.84 Å", "Fe2": "10 Fe (8 at 2.46 and 2 at 2.84 Å) and 4 Co at 2.84 Å", "Fe4": "3 Co (1 at 2.45, 1 at 2.46 and 1 at 2.47 Å) and 11 Fe (5 at 2.46 to 2.48 and 6 at 2.82 to 2.87 Å)", "Co1": "14 Fe (8 at 2.47 and 6 at 2.84 Å)", "Co2 and Co3": "12 Fe (8 at 2.45 to 2.46 and 4 at 2.84 Å) and 2 Co at 2.84 Å"}, "lowest_mixture_of_other_formulas": [{"formula": "Fe4Co", "space_group": "I4/mmm", "share_of_atoms": 0.938, "formation_energy_eV_per_atom": -0.109, "structure_is_from": "Alexandria"}, {"formula": "Fe", "share_of_atoms": 0.062}], "energy_above_that_mixture_meV_per_atom": 7}, "run_times": {"relaxation_and_ground_state": ["The learned potential PET-OMat, first guess at the structure, which DFT may not use (16 atoms): 11 s on 4 vCPUs (AMD EPYC).", "r²SCAN single point, 8 runs (16 atoms): from 10 s (250 k-points, light settings) to 83 s (250 k-points, spin-polarised, light settings) on 4 vCPUs, summing to 4.3 min.", "r²SCAN single point, 2 runs (16 atoms, 250 k-points, spin-polarised, light settings): 3 s each on one H100 GPU.", "r²SCAN single point, 4 runs (16 atoms, spin-polarised): from 10 s (250 k-points, light settings) to 35 s (500 k-points) on 16 vCPUs, summing to 76 s.", "r²SCAN relaxation (16 atoms, 200 k-points, spin-polarised, 5 steps): 31 s on 4 vCPUs (AMD EPYC 9R45).", "r²SCAN relaxation, 2 runs (16 atoms, spin-polarised, 4 steps): 17 s (216 k-points) and 19 s (432 k-points) on 16 vCPUs (AMD EPYC).", "r²SCAN single point, with its SCF unconverged, 18 runs (16 atoms, 250 k-points, spin-polarised, light settings): 3.1 to 10 min each on 4 vCPUs, summing to 95 min.", "r²SCAN single point, 8 runs (16 atoms, spin-polarised): from 41 s (432 k-points) to 3.0 min (250 k-points, light settings) on 16 vCPUs, summing to 17 min.", "r²SCAN single point, 16 runs (16 atoms, 250 k-points, spin-polarised, light settings): 21 s to 2.5 min each on one H100 GPU, summing to 20 min.", "r²SCAN single point, 2 runs (16 atoms, 250 k-points, spin-polarised, light settings): 57 s to 6.0 min each on 4 vCPUs (AMD EPYC).", "r²SCAN relaxation (16 atoms, 200 k-points, spin-polarised, 4 steps): 3.1 min on 4 vCPUs (AMD EPYC 9R45).", "r²SCAN relaxation (16 atoms, 200 k-points, spin-polarised, 21 steps): 15 min on one H100 GPU.", "r²SCAN relaxation, with its SCF unconverged (16 atoms, 200 k-points, spin-polarised, 6 steps): 55 s on one H100 GPU.", "r²SCAN single point with band energies (16 atoms, 432 k-points, bands at 115 k-points, spin-polarised): 21 s on 16 vCPUs (AMD EPYC).", "Together these used 12 vCPU-hours and 36 min of an H100."]}}